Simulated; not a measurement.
{"formula": "Ti6Sn2N", "space_group": "Fm-3m", "property": "relaxed structure and formation energy", "method": {"name": "r²SCAN", "program": "dft", "known_error": "On alloys and other crystals with few anions or none in our tests, it missed measured formation enthalpies by 0.05 eV per atom and volumes by 1.5% on average. Its competing phases and elements may have used any of our builds. Put on one zero, their energies agreed within 0.13 meV per atom in nine of ten, but about one magnetic run in fifty ended in another state."}, "notes": ["A learned potential took the relaxation's first steps, and DFT finished it. No distortion of lower symmetry was looked for, except any that an order of spins or orbitals brings, so the crystal may be unstable against one.", "The values with spin–orbit coupling rest on a further run, with no atom moved and the spins started along c. All the others leave it out.", "The hull is built from a list of measured and predicted phases of these elements, in the same method. Most of those were relaxed by a learned potential and then loosely by DFT, which in a few left the potential's cell as it was.", "In our tests the cohesive energies of 22 transition metals missed by 0.4 eV per atom on average, and a compound carries its elements' errors in proportion.", "The states at the Fermi level are averaged over about 0.1 eV.", "The formation energy is relative to ω-Ti (lower in r²SCAN than its usual form), grey Sn and N₂ molecules."], "caution": "Some of these results are doubtful; see the notes after them.", "structure": {"cell": {"a": 8.333}, "sites": [["Ti", "24e", 0.2544, 0, 0], ["Sn", "8c", 0.25, 0.25, 0.25], ["N", "4a", 0, 0, 0]], "relaxed_in": "r²SCAN", "before_relaxation": {"source": "a calculated one from the Alexandria database", "space_group": "I4/mmm", "cell": {"a": 5.869, "c": 8.463}, "sites": [["Ti", "4e", 0, 0, 0.2528], ["Ti", "8h", 0.2559, 0.2559, 0], ["Sn", "4d", 0, 0.5, 0.25], ["N", "2a", 0, 0, 0]]}}, "values": {"formation_energy_eV_per_atom": -0.711, "energy_above_hull_meV_per_atom": 55, "cohesive_energy_eV_per_atom": 5.09, "band_gap_eV": 0.0, "states_at_fermi_level_per_eV_per_atom": 0.47, "unenhanced_sommerfeld_coefficient_mJ_per_K2_per_mol_of_atoms": 1.11, "density_g_per_cm3": 6.18, "volume_Å3_per_atom": 16.07, "magnetic_order": "antiferromagnetic", "kind_of_order_is_decided_in_this_method": false, "net_moment_μB_per_formula_unit": 0.0, "formation_energy_with_spin_orbit_eV_per_atom": -0.711, "band_gap_with_spin_orbit_eV": 0.0, "states_at_fermi_level_with_spin_orbit_per_eV_per_atom": 0.48, "dimensions_of_bonding": 3, "is_polar": false, "nearest_neighbours_Å": {"Ti–N": 2.12, "Ti–Sn": 2.95}, "neighbours": {"Ti": "1 N at 2.12 Å, 8 Ti (4 at 2.89 and 4 at 3.00 Å) and 4 Sn at 2.95 Å", "Sn": "12 Ti at 2.95 Å [cuboctahedron]", "N": "6 Ti at 2.12 Å [NTi₆ octahedron]"}, "lowest_mixture_of_other_formulas": [{"formula": "Ti3SnN", "space_group": "Cmcm", "share_of_atoms": 0.556, "formation_energy_eV_per_atom": -1.076, "structure_is_from": "OQMD"}, {"formula": "Ti3Sn", "space_group": "Pm-3n", "share_of_atoms": 0.444, "formation_energy_eV_per_atom": -0.344, "structure_is_by_analogy": true}], "energy_above_that_mixture_meV_per_atom": 40}, "notes_on_the_results": {"notes": ["The crystal's relaxation began in space group I4/mmm with 9 atoms in the primitive cell, and ended within 0.03 Å of the higher symmetry of space group Fm-3m.", "The crystal lies 55 meV per atom above another structure of this formula, one from OQMD in space group P-3m1. That structure has a formation energy of −0.766 eV per atom and 16.1 Å³ per atom, and is listed with 9 atoms in its primitive cell. On its own mesh of k-points, that structure's gap is zero in r²SCAN (a full calculation may find another magnetic order).", "The magnetic order is undecided, since the lowest states are too close to rank with confidence. Only some starts reach its moments, and DFT often gives such a metal moments that the real one lacks, so this one's may not be real.", "In its magnetic order, a distortion shifts atoms by up to 0.01 Å, which is averaged out in the structure that is given."]}, "run_times": {"relaxation_and_ground_state": ["The learned potential PET-MAD, first guess at the structure, which DFT may not use (9 atoms): 11 s on 4 vCPUs (AMD EPYC).", "r²SCAN single point, 20 runs: from 4 s (9 atoms, 6×6×6 k-mesh, light settings) to 36 s (9 atoms, 6×6×6 k-mesh, spin-polarised, light settings) on 4 vCPUs, summing to 5.5 min.", "r²SCAN single point, 10 runs (spin-polarised): from 8 s (18 atoms, 108 k-points, light settings) to 23 s (18 atoms, 300 k-points) on 16 vCPUs, summing to 2.1 min.", "r²SCAN relaxation, 8 runs: from 6 s (9 atoms, 600 k-points, 2 steps) to 30 s (9 atoms, 7×7×7 k-mesh, spin-polarised, 11 steps) on 16 vCPUs, summing to 2.5 min.", "r²SCAN single point with band energies (18 atoms, 300 k-points, bands at 97 k-points, spin-polarised): 29 s on 16 vCPUs (AMD EPYC).", "r²SCAN single point with density of states (18 atoms, 64 k-points, 512-point k-mesh for the density of states, spin-polarised): 10 s on 16 vCPUs (AMD EPYC).", "r²SCAN+SOC single point with density of states (18 atoms, 64 k-points, 512-point k-mesh for the density of states): 79 s on 16 vCPUs (AMD EPYC).", "Together these used 2.1 vCPU-hours."]}}